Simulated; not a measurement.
{"formula": "NdAsS", "space_group": "Pnma", "property": "band gap", "method": {"name": "HSE06, without phonons or spin–orbit coupling", "program": "our DFT code", "known_error": "In our tests HSE06 closed several narrow gaps, of up to 0.3 eV, and an optical one of 0.75 eV. A zero can also be false where the real crystal has a lower symmetry."}, "notes": ["The calculation keeps the crystal's symmetry, so it could miss a gap that needs orbitals or charges to order, or atoms to pair.", "The remaining notes are on the crystal's structure and ground state.", "Nd is calculated as trivalent, with its 4f electrons held in the core, so their moment and levels are left out. Its PAW file is pslibrary's, regenerated with an added f projector that was set by agreement with VASP."], "caution": "The crystal's structure or ground state is in some doubt; see the notes after the results.", "structure": {"cell": {"a": 17.553, "b": 3.91, "c": 3.979}, "sites": [["Nd", "4c", 0.1454, 0.25, 0.2312], ["As", "4c", 0.0018, 0.25, 0.7067], ["S", "4c", 0.3132, 0.25, 0.2339]], "relaxed_in": "r²SCAN", "starting_structure": "a calculated one from the Materials Project"}, "values": {"band_gap_eV": 0.0}, "ground_state": {"method": "r²SCAN", "program": "our DFT code", "energy_above_hull_meV_per_atom": 0, "band_gap_eV": 0.0, "magnetic_order_without_4f_moments": "none"}, "notes_on_the_results": {"notes": ["The bands touch, cross or nearly do, so any gap is under 0.05 eV.", "The band edges aren't followed once the gap has closed, so how far the bands overlap or have crossed is unknown.", "The remaining notes are on the crystal's structure and ground state.", "The ground state's bands, in r²SCAN, touch or overlap only slightly, and that functional can close a real gap."]}, "run_times": {"this_property": ["Our DFT code, HSE06 single point with band energies, 6 runs (12 atoms, 50 k-points): from 3.3 min (bands at 6 k-points) to 7.8 min (bands at 15 k-points) on 16 vCPUs (AMD EPYC), summing to 38 min."]}}